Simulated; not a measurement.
{"formula": "Li2Tl2MgF6", "space_group": "R-3m", "property": "spin–orbit splittings at the band edges", "method": {"name": "r²SCAN with spin–orbit coupling", "program": "dft", "known_error": "In our tests on 11 semiconductors with no atom heavier than tellurium, r²SCAN's split-off energies were typically 5% under the measured ones (in Carrier and Wei, arXiv:cond-mat/0403409), while its gaps are usually too narrow, and its spin splittings have had only one test against measurement (Sakano et al., arXiv:1205.3005)."}, "notes": ["The bands, and so the gap, were made self-consistent with spin–orbit coupling, with no atom moved.", "The crystal has an inversion, which with time reversal keeps every level twofold, so no band's spins are split.", "Coordinates of k are in the reciprocal axes of the conventional cell.", "The remaining notes are on the crystal's structure and ground state.", "Without spin–orbit coupling, the gap in r²SCAN of a halide of Tl or Pb is typically about 10% too narrow.", "With spin–orbit coupling a gap in r²SCAN is usually too narrow, so it needn't be nearer the real one than the gap without."], "values": {"r²SCAN_gap_without_the_coupling_eV": 4.85, "r²SCAN_gap_with_the_coupling_eV": 4.62, "valence_top_at": "near k = (0.17, 0.42, 1)", "conduction_bottom_at": "zone-boundary point k = (0, 0.5, 1)", "valence_spin_splitting_meV": 0, "valence_spin_splitting_coefficient_α_eV_Å": 0, "conduction_spin_splitting_meV": 0, "conduction_spin_splitting_coefficient_α_eV_Å": 0}, "structure": {"cell": {"a": 5.837, "c": 16}, "sites": [["Li", "6c", 0, 0, 0.4065], ["Tl", "6c", 0, 0, 0.2153], ["Mg", "3a", 0, 0, 0], ["F", "18h", 0.1575, 0.8425, 0.0758]], "relaxed_in": "r²SCAN", "starting_structure": "a calculated one from the Alexandria database"}, "ground_state": {"method": "r²SCAN", "program": "dft", "energy_above_hull_meV_per_atom": 71, "magnetic_order": "none"}, "notes_on_the_results": {"notes": ["Without the coupling, neither edge is a threefold level that lies clear of the other bands, so no split-off energy is given."]}, "run_times": {"this_property": ["r²SCAN+SOC single point with band energies (11 atoms, 4×4×4 k-mesh, with a search for the band edges over many further k-points): 9 s on 16 vCPUs (Intel Xeon)."]}}